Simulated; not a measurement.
{"material": "amorphous SiO₂/largely crystalline HfO₂ with an oxide layer of 50% La and 50% Mg", "family": "dipole layers between amorphous silica and largely crystalline hafnia", "design": {"dopant": "La", "codopant": "Mg", "share": 50}, "added_cations_1e14_per_cm2": {"La": 3.63, "Mg": 3.63}, "method": "Learned potentials made this structure. NEP89 quenched the two films, and PET-MAD relaxed them, and then, with every mass set to 25 u, melted the middle of the stack at 5000 K, held it at 3200 K for 4.5 ps, cooled it to 1400 K in 9 ps and then to 100 K, and relaxed it. r²SCAN at 500 eV (PAW, Γ point, dipole correction) then relaxed it for up to 12 steps, towards 0.12 eV/Å. Atoms tagged 0 stayed where the potentials put them, and those tagged 2 moved as one body. The undoped stacks' and crystalline oxides' values were calculated beforehand in the DFT code, with the same PAW files. A threshold shift is the vacuum step of a blank, which is the same stack with a layer of HfO₂, less this stack's.", "check_against_measurements": "This method missed its check: for six elements, differences between mean shifts were 0.32 V off, where 0.25 was allowed and predicting no change gives 0.44. That supports a large change's direction, and not its size. The other quantities are unchecked.", "limits": "There is no silicon channel, gate metal or fixed charge, and the layer was put at the interface by hand. The potentials have no explicit long-range electrostatics. PET-MAD's energies favour large dipoles more than r²SCAN's do, so it probably exaggerates differences between layers. The slab's free faces can set its gap. The melt's height is fixed by an assumed volume for each oxide, which the added thickness mostly repeats.", "note": "This is one small glass. Its step scatters from glass to glass by 0.6 to 1.2 V, depending on the layer, so only the mean of many is a prediction. A state's shares are as the DFT code divides it among the atoms, and another division would give other shares.", "zero_of_the_shifts": "The blank only adds HfO₂ to HfO₂, which should shift nothing, yet its vacuum step lies 0.26 ± 0.05 V from that of the stack with no layer, for an unknown cause. So the zero of these shifts is unsure by about that much, and those from the blank were mostly more negative than the measured ones.", "threshold_shift_of_all_cells_V": {"mean": -0.512, "standard_error": 0.077, "cells": 128, "mean_from_the_stack_with_no_layer": -0.247}, "r2SCAN": {"vacuum_step_hafnia_less_silica_eV": 0.753, "slab_gap_eV": 3.225, "highest_filled_state_shares": {"Si": 0.0, "O": 0.95, "Hf": 0.05, "La": 0.0, "Mg": 0.0}, "lowest_empty_state_shares": {"Si": 0.16, "O": 0.66, "Hf": 0.01, "La": 0.11, "Mg": 0.07}, "threshold_shift_V": -3.155, "largest_force_left_eV_per_angstrom": 0.09, "dopants": {"La": {"effective_coordination_number": 4.73, "oxygen_bond_angstrom": 2.395, "share_of_its_oxygens_on_Si": 0.81, "share_of_its_oxygens_on_Hf": 0.25}, "Mg": {"effective_coordination_number": 4.01, "oxygen_bond_angstrom": 1.984, "share_of_its_oxygens_on_Si": 0.5, "share_of_its_oxygens_on_Hf": 0.56}}, "Si_O_Si_bridges": 40, "oxygens_on_one_Si": 16, "O_O_bonds": 0}, "structure_from_the_learned_potentials": {"cell_angstrom": [10.5, 10.5, 29.0], "elements": "Si O O O O O Si Si Si O O Si O O O O Si O Si O O Si Si O O O Si O O Si O O Si Si O Si O Si O O Si Si Si O O O O O Si O O O O O O O O O Si O O O Si O Si O Si O O O Si O Hf Hf Hf O O O O O O O O O O O O Hf Hf Hf O O Hf Hf Hf O Hf Hf O Hf Hf O O O O O Hf O O O Hf Hf O Hf O O O Hf O Hf O O O O O O O O Hf O O O O O O Hf Hf Hf O Hf O O O O O O O La Mg O O Mg La O O O O O Mg La La Mg", "tags": "111000101110100101011000000101000111100011001001010100101011011010010101222211222112211111121122212121211122111121112212211112222212212122211122111111111111111111", "positions_angstrom": [[1.516, 4.845, 11.024], [8.965, 5.265, 9.949], [4.218, 10.19, 9.996], [1.648, 9.165, 5.715], [3.771, 7.743, 5.337], [7.476, 1.032, 5.978], [10.305, 8.957, 15.682], [8.667, 5.42, 8.392], [7.703, 5.1, 11.012], [1.027, 1.041, 12.626], [6.817, 3.892, 10.406], [5.131, 8.196, 6.124], [10.024, 9.468, 12.323], [7.151, 5.95, 8.272], [3.136, 3.356, 7.281], [6.99, 6.596, 11.096], [9.757, 3.975, 6.369], [0.471, 3.914, 11.842], [4.71, 3.02, 7.253], [3.592, 3.079, 13.903], [1.812, 4.308, 9.469], [0.182, 9.459, 6.331], [2.316, 7.725, 6.034], [6.136, 0.165, 8.001], [9.752, 8.157, 5.994], [8.655, 4.036, 7.558], [6.038, 0.501, 6.441], [1.847, 9.472, 10.966], [9.465, 2.635, 5.564], [4.077, 3.947, 12.614], [4.958, 1.707, 6.315], [1.26, 6.576, 5.614], [10.224, 6.617, 6.179], [3.45, 9.027, 10.894], [2.917, 4.761, 11.831], [5.717, 2.703, 10.293], [7.6, 8.681, 12.374], [5.891, 5.716, 7.283], [1.317, 1.88, 8.582], [0.708, 3.971, 7.086], [5.788, 10.396, 9.566], [5.106, 9.646, 15.814], [0.189, 0.71, 8.741], [9.818, 6.382, 7.75], [8.094, 0.681, 13.336], [0.458, 9.828, 7.907], [9.933, 0.17, 5.616], [6.357, 1.2, 10.386], [9.016, 1.282, 6.332], [3.061, 4.881, 16.541], [6.062, 6.858, 6.109], [10.37, 0.511, 10.293], [9.345, 1.273, 7.952], [4.539, 5.926, 8.174], [3.512, 7.662, 9.975], [2.402, 7.455, 7.644], [8.317, 4.676, 12.408], [9.585, 5.311, 5.441], [0.653, 10.383, 11.593], [4.984, 10.323, 14.309], [4.741, 8.423, 7.695], [4.02, 8.706, 12.326], [8.651, 9.686, 13.149], [5.104, 2.772, 8.797], [7.608, 8.126, 10.786], [5.697, 9.625, 5.618], [1.774, 3.389, 8.151], [0.986, 6.348, 10.962], [5.662, 4.224, 6.683], [4.679, 2.878, 11.502], [3.788, 7.325, 8.451], [6.509, 9.03, 10.042], [4.482, 4.489, 23.223], [7.982, 9.742, 23.241], [6.232, 1.825, 22.126], [7.982, 0.71, 21.848], [10.004, 10.014, 16.833], [2.952, 1.859, 16.117], [6.233, 8.447, 23.61], [4.483, 3.236, 21.638], [7.985, 8.491, 21.656], [1.11, 7.36, 17.924], [1.096, 1.668, 18.044], [6.23, 5.636, 23.655], [6.228, 0.39, 23.662], [7.576, 6.592, 14.544], [6.09, 2.001, 20.001], [9.634, 0.834, 18.384], [3.077, 0.873, 17.979], [2.565, 5.932, 18.126], [6.177, 7.608, 19.884], [4.482, 0.709, 21.841], [6.295, 6.166, 18.135], [9.714, 6.406, 18.002], [4.481, 9.743, 23.238], [0.981, 0.71, 21.842], [0.982, 4.49, 23.228], [7.641, 3.735, 16.239], [4.484, 8.489, 21.654], [6.434, 1.039, 18.263], [7.98, 4.489, 23.226], [2.714, 7.278, 20.037], [2.732, 0.393, 23.659], [8.06, 2.128, 17.385], [4.685, 2.398, 17.795], [2.865, 1.982, 19.888], [2.733, 7.079, 22.135], [9.728, 3.197, 23.601], [0.534, 4.841, 18.396], [5.66, 8.131, 15.663], [4.639, 3.412, 19.633], [1.009, 8.551, 19.587], [9.735, 8.449, 23.611], [4.362, 8.498, 19.514], [5.137, 5.04, 13.123], [4.913, 10.286, 18.757], [7.982, 5.964, 21.843], [9.731, 1.828, 22.13], [7.839, 10.401, 18.894], [9.733, 7.08, 22.136], [2.734, 5.638, 23.656], [10.154, 9.92, 19.632], [3.653, 9.89, 16.478], [9.722, 7.232, 19.85], [9.879, 2.19, 19.917], [2.733, 3.198, 23.594], [0.977, 3.237, 21.644], [9.733, 0.392, 23.663], [2.732, 1.826, 22.124], [7.981, 3.237, 21.641], [5.907, 4.87, 19.49], [9.732, 5.638, 23.656], [0.983, 5.962, 21.842], [8.896, 9.072, 14.644], [0.982, 8.488, 21.654], [4.257, 3.44, 15.866], [0.982, 9.744, 23.237], [6.232, 7.08, 22.134], [6.23, 3.195, 23.595], [1.095, 3.163, 19.463], [2.523, 9.697, 19.032], [9.887, 7.37, 16.061], [4.483, 5.962, 21.837], [2.732, 8.45, 23.608], [2.876, 4.483, 19.447], [1.106, 9.188, 14.819], [9.152, 3.925, 14.881], [2.681, 0.433, 14.359], [8.046, 8.607, 19.65], [6.193, 2.73, 15.204], [7.854, 7.566, 17.843], [7.649, 8.026, 15.94], [9.568, 2.655, 12.89], [6.38, 0.02, 16.376], [4.367, 7.024, 18.054], [8.983, 8.124, 10.047], [5.847, 4.812, 16.62], [8.232, 5.081, 17.632], [6.545, 0.976, 14.569], [5.547, 7.186, 13.423], [9.496, 6.083, 13.93], [0.151, 7.379, 9.667]]}, "structure_after_r2SCAN": {"cell_angstrom": [10.5, 10.5, 29.0], "elements": "Si O O O O O Si Si Si O O Si O O O O Si O Si O O Si Si O O O Si O O Si O O Si Si O Si O Si O O Si Si Si O O O O O Si O O O O O O O O O Si O O O Si O Si O Si O O O Si O Hf Hf Hf O O O O O O O O O O O O Hf Hf Hf O O Hf Hf Hf O Hf Hf O Hf Hf O O O O O Hf O O O Hf Hf O Hf O O O Hf O Hf O O O O O O O O Hf O O O O O O Hf Hf Hf O Hf O O O O O O O La Mg O O Mg La O O O O O Mg La La Mg", "tags": "111000101110100101011000000101000111100011001001010100101011011010010101222211222112211111121122212121211122111121112212211112222212212122211122111111111111111111", "positions_angstrom": [[1.728, 4.832, 11.067], [9.075, 5.269, 9.92], [4.338, 10.172, 9.996], [1.648, 9.165, 5.715], [3.771, 7.743, 5.337], [7.476, 1.032, 5.978], [10.808, 8.723, 15.502], [8.667, 5.42, 8.392], [7.827, 5.025, 11.023], [1.315, 0.845, 12.58], [6.925, 3.897, 10.292], [5.131, 8.196, 6.124], [10.293, 9.258, 12.187], [7.151, 5.95, 8.272], [3.136, 3.356, 7.281], [7.187, 6.559, 11.088], [9.757, 3.975, 6.369], [0.791, 3.911, 11.998], [4.71, 3.02, 7.253], [3.954, 3.234, 13.864], [1.827, 4.318, 9.47], [0.182, 9.459, 6.331], [2.316, 7.725, 6.034], [6.136, 0.165, 8.001], [9.752, 8.157, 5.994], [8.655, 4.036, 7.558], [6.038, 0.501, 6.441], [1.933, 9.432, 10.68], [9.465, 2.635, 5.564], [4.376, 4.011, 12.523], [4.958, 1.707, 6.315], [1.26, 6.576, 5.614], [10.224, 6.617, 6.179], [3.523, 9.02, 10.852], [3.203, 4.812, 11.715], [5.844, 2.687, 10.233], [7.834, 8.648, 12.305], [5.891, 5.716, 7.283], [1.317, 1.88, 8.582], [0.708, 3.971, 7.086], [5.896, 10.368, 9.575], [5.659, 9.367, 15.803], [0.189, 0.71, 8.741], [9.818, 6.382, 7.75], [8.469, 0.521, 13.267], [0.458, 9.828, 7.907], [9.933, 0.17, 5.616], [6.505, 1.192, 10.322], [9.016, 1.282, 6.332], [3.597, 4.674, 16.445], [6.062, 6.858, 6.109], [10.428, 0.531, 10.315], [9.345, 1.273, 7.952], [4.539, 5.926, 8.174], [3.625, 7.623, 9.993], [2.402, 7.455, 7.644], [8.552, 4.472, 12.305], [9.585, 5.311, 5.441], [0.832, 10.289, 11.493], [5.564, 9.823, 14.204], [4.741, 8.423, 7.695], [3.969, 8.82, 12.348], [8.984, 9.513, 13.092], [5.104, 2.772, 8.797], [7.758, 8.092, 10.734], [5.697, 9.625, 5.618], [1.774, 3.389, 8.151], [1.075, 6.304, 11.105], [5.662, 4.224, 6.683], [4.845, 2.83, 11.465], [3.788, 7.325, 8.451], [6.614, 8.994, 10.038], [5.105, 4.258, 23.095], [8.605, 9.51, 23.113], [6.855, 1.594, 21.998], [8.605, 0.478, 21.72], [10.674, 9.832, 16.628], [3.618, 1.53, 15.899], [6.857, 8.216, 23.482], [5.106, 3.005, 21.51], [8.609, 8.26, 21.527], [1.674, 7.143, 17.764], [1.72, 1.471, 17.884], [6.853, 5.405, 23.527], [6.852, 0.159, 23.534], [8.081, 6.525, 14.22], [6.696, 1.778, 19.878], [10.244, 0.617, 18.227], [3.667, 0.642, 17.835], [3.132, 5.709, 18.036], [6.779, 7.381, 19.743], [5.105, 0.478, 21.713], [6.867, 5.969, 18.017], [10.309, 6.167, 17.892], [5.105, 9.512, 23.11], [1.605, 0.479, 21.713], [1.605, 4.259, 23.1], [8.134, 3.515, 16.123], [5.108, 8.258, 21.526], [7.032, 0.815, 18.17], [8.604, 4.258, 23.098], [3.305, 7.04, 19.904], [3.355, 0.162, 23.531], [8.615, 1.902, 17.222], [5.249, 2.178, 17.678], [3.476, 1.741, 19.752], [3.357, 6.848, 22.007], [10.352, 2.966, 23.473], [1.124, 4.617, 18.315], [6.289, 7.874, 15.771], [5.238, 3.185, 19.512], [1.617, 8.318, 19.461], [10.358, 8.218, 23.483], [4.957, 8.266, 19.399], [5.524, 5.087, 12.83], [5.52, 10.03, 18.604], [8.606, 5.733, 21.715], [10.354, 1.596, 22.002], [8.455, 10.162, 18.715], [10.357, 6.849, 22.008], [3.357, 5.407, 23.528], [10.763, 9.684, 19.434], [4.156, 9.558, 16.357], [10.342, 6.991, 19.732], [10.499, 1.938, 19.768], [3.356, 2.966, 23.465], [1.601, 3.006, 21.516], [10.356, 0.161, 23.534], [3.355, 1.595, 21.996], [8.605, 3.006, 21.513], [6.517, 4.632, 19.338], [10.355, 5.406, 23.528], [1.607, 5.731, 21.714], [9.339, 8.941, 14.57], [1.606, 8.257, 21.526], [4.773, 3.229, 15.752], [1.605, 9.513, 23.109], [6.856, 6.849, 22.006], [6.854, 2.964, 23.467], [1.714, 2.926, 19.348], [3.13, 9.47, 18.919], [10.38, 7.15, 15.88], [5.107, 5.731, 21.709], [3.355, 8.219, 23.48], [3.48, 4.25, 19.33], [1.564, 8.836, 14.547], [9.601, 3.747, 14.738], [3.167, -0.026, 14.194], [8.67, 8.383, 19.526], [6.671, 2.562, 14.993], [8.478, 7.326, 17.749], [8.27, 7.68, 15.822], [9.862, 2.474, 12.855], [6.811, -0.083, 16.264], [4.937, 6.786, 17.95], [9.081, 8.118, 9.904], [6.388, 4.612, 16.487], [8.807, 4.869, 17.44], [6.913, 0.763, 14.464], [5.951, 7.174, 13.462], [10.044, 5.867, 13.671], [0.182, 7.184, 9.726]]}, "run_times": ["melt and quench of 2 cells with the learned potential PET-MAD, 64 runs (162 atoms): 2,331 to 4,431 s each on 4 vCPUs (AMD EPYC, Intel Xeon).", "r²SCAN relaxation, 128 runs (162 atoms): 132 to 919 s each on 16 vCPUs (AMD EPYC, Intel Xeon).", "HSE06 single point, 4 runs (162 atoms): 407 to 680 s each on 16 vCPUs (AMD EPYC, Intel Xeon)."]}